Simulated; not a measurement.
{"formula": "Ca2PaNpO8", "space_group": "P2/m", "property": "refractive index and optical absorption", "method": {"name": "r²SCAN by independent particles, moved to HSE06's gap, without excitons, local fields, phonons or spin–orbit coupling", "program": "dft", "known_error": "In our tests on 54 crystals with direct gaps over 1.2 eV, it missed the refractive index measured below the gap by 3% on average, while Abbe numbers were about a quarter too high, and absorption near the edge was often only half the measured."}, "notes": ["The onsets share the error of HSE06's gap. In our three tests on gaps that end in an empty f level, HSE06 without spin–orbit coupling lay 0 to 1.1 eV above the measured optical gap.", "Coordinates of k are in the reciprocal axes of the conventional cell.", "The remaining notes are on the crystal's structure and ground state.", "Few compounds of Pa have been made, so a missing competing phase is likelier than usual.", "Where empty 5f levels set the gap, that in r²SCAN can be far narrower than a hybrid functional's, and we haven't tested it against measurement.", "With spin–orbit coupling a gap in r²SCAN is usually too narrow, so it needn't be nearer the real one than the gap without."], "caution": "Some of these results are doubtful; see the notes after them.", "values": {"refractive_index_at_long_wavelengths": 2.34, "electronic_permittivity": 5.46, "refractive_index_at_589_nm": 2.52, "refractive_index_at_589_nm_by_polarisation": {"at 22° from c": 2.27, "at 27° from a": 2.56, "along b": 2.71}, "birefringence_at_long_wavelengths": 0.329, "birefringence_at_589_nm": 0.432, "abbe_number": null, "onset_of_direct_absorption_at_1_per_μm_eV": 2.39, "onset_above_band_gap_eV": 0.06, "onset_of_direct_absorption_at_10_per_μm_eV": 3.06, "direct_absorption_at_589_nm_per_μm": 0, "efficiency_of_an_ideal_solar_cell_0.5_μm_thick_by_direct_absorption_percent": 13.5}, "structure": {"cell": {"a": 3.841, "b": 7.4, "c": 5.445, "beta": 95.89}, "sites": [["Ca", "2i", 0, 0.2506, 0], ["Pa", "1g", 0.5, 0, 0.5], ["Np", "1h", 0.5, 0.5, 0.5], ["O", "2m", 0.0343, 0, 0.266], ["O", "2n", 0.069, 0.5, 0.2801], ["O", "4o", 0.4509, 0.2685, 0.7222]], "relaxed_in": "r²SCAN", "starting_structure": "a calculated one from the Alexandria database"}, "ground_state": {"method": "r²SCAN", "program": "dft", "energy_above_hull_meV_per_atom": 64, "magnetic_order": "none"}, "notes_on_the_results": {"notes": ["Every transition is moved up by 1.24 eV, which makes the least direct gap 2.36 eV, as in HSE06. The band gap in HSE06 is 2.34 eV, and without phonons nothing is absorbed between the two.", "The transition across r²SCAN's least direct gap, at the zone-boundary point k = (0.5, 0, −0.5), is weak: its Kane energy 2|p|²/m is 0.03 eV, as a mean over polarisations. No transition at that point up to 3.0 eV higher has a mean Kane energy of 1 eV.", "Some polarisation reaches 1 per μm at 2.36 eV, and at 2.90 eV all of them do, a spread of 0.54 eV. The first polarisation lies along b and the last at 17° from c, 90° apart.", "Up to 9 eV, the mean ε₂, smoothed by 0.1 eV, has peaks of 4.9 at 3.5 eV and 4.6 at 6.5 eV.", "The mean index rises by 0.2004 from 656 to 486 nm, for an Abbe number of 7.6, which doesn't count, since the crystal absorbs at or near those wavelengths.", "Sunlight (AM1.5G) offers 8.4 mA/cm² above the band gap of 2.34 eV, of which a film 500 nm thick on a mirror, with no reflection at its front, absorbs 7.2. With only the radiative loss of a perfect absorber with that gap, a film's efficiency would be 13.5%. That is as uncertain as the absorption near the edge.", "The shift exceeds the gap that it corrects, so the strength of the absorption near the edge is uncertain. With an empty 5f shell, the real absorption can begin far under HSE06's gap. UO₃'s begins about 1 eV under it (Wei et al., Chem. Sci. 16, 6744, 2025), and uranyl salts absorb from 2.5 eV (Skrodzki et al., Sci. Rep. 8, 11629, 2018), though our HSE06 gives UO₂F₂ a gap of 5.0 eV. If p, d or f levels of Pa and Np form a band edge, spin–orbit coupling mixes them, which can brighten a weak or forbidden transition, though not one that parity forbids, and can shrink the spread between polarisations. r²SCAN misplaces the f levels of Pa and Np, so the transitions from or to them are unreliable.", "Spin–orbit coupling, which is left out, narrows the least direct gap by 0.21 eV, and may move the onsets by as much."]}, "run_times": {"this_property": ["HSE06 single point with band energies (12 atoms, 108 k-points, bands at 8 k-points): 2.6 min on 16 vCPUs (Intel Xeon).", "r²SCAN single point with independent-particle optics, 2 runs (12 atoms, 120 k-points): 61 s (1 k-point for the optics, 50 empty bands) and 22 min (69 empty bands, k·p interpolation between the k-points) on 4 vCPUs (Intel Xeon).", "Together these used 2.2 vCPU-hours."]}}